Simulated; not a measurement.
{"formula": "NaLaGa4S8", "space_group": "Fddd", "property": "orbital make-up of the electronic states", "method": {"name": "r²SCAN, with Löwdin's projections of the states", "program": "our DFT code", "known_error": "In our tests on 61 crystals, our DFT code and VASP agreed within 0.05 eV on a centre and 1 point on a share nine times in ten, but another choice of orbitals often changes a share by 10 to 60% of itself, and typically moves a centre by 0.1 eV, or by 0.3 for an early metal's d and 0.7 for a metal's p."}, "notes": ["Our DFT code projects the states on free atoms' orbitals, made orthogonal by Löwdin's method, and our own script averages over energy, so counts and shares are approximate.", "A shell's centre is the mean energy of the middle 80% of its filled states, over all its element's atoms, and its marks are the means around their 10% and 90% points. Its count includes its share of the bonds, so a formally empty shell has one too.", "Energies are from the valence-band top, and states are counted down to −12 eV, or −17 for La 5d, Ga 4s, Ga 4p and S 3p. A shell may have gaps between its marks, so its centre is a mean and needn't be a level. Weight in a distant band can pull a mark far out, and the centre too.", "The shares of the highest filled and the lowest empty state are means over any states that are degenerate with them. Those within 0.3 eV can differ, since a flatter band nearby can outweigh that state.", "The rest of the states lies in shells that aren't named, such as most elements' outer s, or in no orbital, as between the atoms. Most metals' empty p shells aren't projected on, so their neighbours' counts and shares take in part of that weight.", "The d shell of La is wide enough to take in part of the neighbours' states, so its weight in the filled states can be too high.", "The f shell of La is empty in the free atom, so its count is mixed in from other states, and its weight in the filled states depends much on the projection.", "r²SCAN puts the empty f levels of La too low, so their share of the lowest empty states can be too high.", "The remaining notes are on the crystal's structure and ground state.", "The gap in r²SCAN is typically 20 to 30% too narrow, by our tests."], "structure": {"origin_choice": 2, "cell": {"a": 12.205, "b": 20.365, "c": 20.518}, "sites": [["Na", "16g", 0.125, 0.125, 0.3719], ["La", "8a", 0.125, 0.125, 0.125], ["La", "8b", 0.125, 0.125, 0.625], ["Ga", "32h", 0.0855, 0.3047, 0.2501], ["Ga", "32h", 0.1244, 0.2612, 0.7522], ["S", "32h", 0.0034, 0.3438, 0.4974], ["S", "32h", 0.0022, 0.0016, 0.0838], ["S", "32h", 0.0042, 0.0019, 0.5834], ["S", "32h", 0.0149, 0.0802, 0.751]], "relaxed_in": "r²SCAN", "starting_structure": "a calculated one from the Materials Project"}, "values": {"filled_shells": {"La 5d": {"electrons_per_atom": 1.6, "centre_eV": null, "lower_mark_eV": null, "upper_mark_eV": -0.8}, "La 4f": {"electrons_per_atom": 0.2, "centre_eV": -1.3, "lower_mark_eV": -4.4, "upper_mark_eV": -0.4}, "Ga 4s": {"electrons_per_atom": 0.9, "centre_eV": -7.07, "lower_mark_eV": -13.0, "upper_mark_eV": -3.8}, "Ga 4p": {"electrons_per_atom": 1.7, "centre_eV": null, "lower_mark_eV": null, "upper_mark_eV": -1.5}, "S 3p": {"electrons_per_atom": 4.7, "centre_eV": -1.93, "lower_mark_eV": -4.8, "upper_mark_eV": -0.5}}, "shares_within_0.3_eV_of_the_valence_band_top_percent": {"S 3p": 94, "Ga 4p": 1, "La 5d": 1, "La 4f": 1, "the rest": 3}, "shares_within_0.3_eV_of_the_conduction_band_bottom_percent": {"La 5d": 53, "Ga 4s": 19, "S 3p": 9, "Ga 4p": 6, "La 4f": 3, "the rest": 9}, "shares_of_the_highest_filled_state_percent": {"S 3p": 96, "Ga 4p": 1, "La 4f": 1, "the rest": 2}, "shares_of_the_lowest_empty_state_percent": {"La 5d": 57, "Ga 4s": 21, "S 3p": 7, "Ga 4p": 7, "the rest": 8}}, "ground_state": {"method": "r²SCAN", "program": "our DFT code", "energy_above_hull_meV_per_atom": 0, "magnetic_order": "none"}, "notes_on_the_results": {"notes": ["Part of La 5d lies far down, among the s bands, which pull its lower mark down to −11.2 eV, and can pull its centre too, which comes out at −3.03 eV, so neither is given as a value.", "Part of Ga 4p lies far down, among the s bands, which pull its lower mark down to −12.5 eV, and can pull its centre too, which comes out at −5.80 eV, so neither is given as a value."]}, "run_times": {"this_property": ["Our DFT code, r²SCAN single point with density of states (56 atoms, 3×3×3 k-mesh, 6×6×6 k-mesh for the density of states): 6.9 min on 16 vCPUs (Intel Xeon)."]}}